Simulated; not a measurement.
{"formula": "K3Ho(PO4)2", "space_group": "P2_1/m", "property": "lattice thermal conductivity", "of": {"temperature_K": 300}, "method": {"name": "the phonons' Boltzmann equation with three-phonon, four-phonon and isotope scattering, and wave-like tunnelling between branches, on forces from r²SCAN", "program": "Our DFT code, and phono3py 4.13, with our own scripts for the force constants, the four-phonon rates and the isotopes' scattering", "known_error": "In our test of r²SCAN near 300 K on 44 crystals that are bonded in three dimensions, it lay typically 13% above single crystals' measured values and 50% above polycrystals', and one in ten was off by a factor of 2. Our first tests had four-phonon rates from the quartic constants alone. With this record's method, on r²SCAN's or r²SCAN+rVV10's forces from our DFT code, 68 crystals' conductivities near 300 K lay a median of 12% above their measured values, and missed them by a factor of 1.3 on average. Most of those have no molecular ion."}, "notes": ["The crystal is taken as perfectly ordered, and any mixing of its elements on one kind of site, as in a solid solution, would usually lower the conductivity, and greatly if their masses differ widely.", "The conductivity is a mean over directions, for the perfect lattice as it is at 0 K, whether or not that survives to this temperature.", "The force constants were fitted to the forces in 70 randomly displaced supercells, with Born charges found by perturbation theory in our DFT code with r²SCAN.", "The strongest bonds set the cubic forces' share, which says little of a loosely held atom.", "The carriers' medians are weighted by the heat that each mode carries, and that of the free path needn't be the product of the other two. These medians follow whichever modes still carry the heat, so more scattering can raise them.", "Branches are counted from the lowest at each wavevector.", "The phonons' mesh has 175 wavevectors, and a listed mode's share of the heat is that of all its equivalent wavevectors together. The modes nearest Γ also stand for the longer waves that the mesh misses, so their shares, and those of the lowest frequencies, depend on the mesh.", "Tunnelling between branches is in the conductivity, and is left out of the shares of the heat and of the medians.", "The 4f levels of Ho, which scatter phonons and hold heat in a real crystal, are left out.", "An element's sites are numbered in the order in which the structure lists them.", "Wavevectors q are in the reciprocal axes of the conventional cell.", "Our tests of these vibrations against measurement had no crystal with a partly filled 4f shell in the core.", "The remaining notes are on the crystal's structure and ground state.", "Ho is calculated as trivalent, with its 4f electrons held in the core, so their moment and levels are left out. Its PAW file is pslibrary's, regenerated with an added f projector that was set by agreement with VASP.", "The gap in r²SCAN is usually too narrow, but the 4f levels that are left out, above all Pr's and Tb's, can really lie inside a wide gap, and make the real one narrower still."], "structure": {"cell": {"a": 7.363, "b": 5.608, "c": 9.327, "beta": 90.79}, "sites": [["K", "2e", 0.0041, 0.25, 0.1909], ["K", "2e", 0.2975, 0.25, 0.9192], ["K", "2e", 0.8652, 0.25, 0.5884], ["Ho", "2e", 0.5066, 0.25, 0.2888], ["P", "2e", 0.316, 0.25, 0.5729], ["P", "2e", 0.728, 0.25, 0.9096], ["O", "2e", 0.2171, 0.25, 0.4253], ["O", "2e", 0.5193, 0.25, 0.5391], ["O", "2e", 0.6697, 0.25, 0.0682], ["O", "2e", 0.9344, 0.25, 0.8971], ["O", "4f", 0.2646, 0.0257, 0.66], ["O", "4f", 0.3505, 0.5256, 0.166]], "relaxed_in": "r²SCAN", "starting_structure": "a calculated one from the Materials Project"}, "values": {"conductivity_W_per_m_K": 1.5, "conductivity_by_axis_W_per_m_K": {"a": 1.1, "b": 1.8, "c": 1.5}, "isotopically_pure_conductivity_W_per_m_K": 1.5, "conductivity_in_100_nm_grains_W_per_m_K": 1.3, "conductivity_by_axis_within_one_100_nm_grain_W_per_m_K": {"a": 0.95, "b": 1.6, "c": 1.3}, "frequency_below_which_heat_is_carried_in_100_nm_grains_cm-1": {"50%": 56, "90%": 202}, "percent_of_heat_by_the_lowest_three_branches_in_100_nm_grains": 64, "lattice_thermal_diffusivity_mm2_per_s": 0.67, "isochoric_heat_capacity_MJ_per_m3_K": 2.18, "heat_carriers": {"median_free_path_nm": 11, "median_speed_km_per_s": 2.6, "median_lifetime_ps": 3.8, "percent_of_heat_capacity_that_carries_half_the_heat": 0.86}, "frequency_below_which_heat_is_carried_cm-1": {"50%": 55, "90%": 182}, "percent_of_heat_by_frequency_cm-1": {"0 to 50": 41, "50 to 100": 36, "100 to 150": 8, "150 to 200": 6, "200 to 250": 2, "250 to 300": 2, "over 300": 5}, "percent_of_heat_by_branch": {"1": 22, "2": 25, "3": 21, "4": 3, "5": 2, "6": 2, "7 to 84": 24}, "modes_that_carry_the_most_heat": [{"branch": 3, "at": "q = (0, 0, 1/5)", "equivalent_wavevectors": 2, "frequency_cm-1": 43, "speed_km_per_s": 5.8, "lifetime_ps": 9.1, "percent_of_heat": 4.8}, {"branch": 2, "at": "q = (0, 1/7, 0)", "equivalent_wavevectors": 2, "frequency_cm-1": 25, "speed_km_per_s": 3.0, "lifetime_ps": 14, "percent_of_heat": 2.6}, {"branch": 3, "at": "q = (0, 1/7, 0)", "equivalent_wavevectors": 2, "frequency_cm-1": 45, "speed_km_per_s": 4.8, "lifetime_ps": 5.4, "percent_of_heat": 2.5}, {"branch": 2, "at": "q = (0, 1/7, 1/5)", "equivalent_wavevectors": 4, "frequency_cm-1": 37, "speed_km_per_s": 3.2, "lifetime_ps": 7.2, "percent_of_heat": 2.4}, {"branch": 1, "at": "q = (0, 1/7, 1/5)", "equivalent_wavevectors": 4, "frequency_cm-1": 30, "speed_km_per_s": 2.8, "lifetime_ps": 9.1, "percent_of_heat": 2.4}, {"branch": 1, "at": "q = (0, 0, 1/5)", "equivalent_wavevectors": 2, "frequency_cm-1": 20, "speed_km_per_s": 2.8, "lifetime_ps": 19, "percent_of_heat": 2.3}, {"branch": 3, "at": "q = (1/5, 0, 0)", "equivalent_wavevectors": 2, "frequency_cm-1": 42, "speed_km_per_s": 4.2, "lifetime_ps": 5.4, "percent_of_heat": 2.1}, {"branch": 2, "at": "q = (1/5, 0, 0)", "equivalent_wavevectors": 2, "frequency_cm-1": 25, "speed_km_per_s": 2.6, "lifetime_ps": 14, "percent_of_heat": 2.1}], "heat_capacity_weighted_anharmonic_linewidth_percent_of_frequency": 2.5, "cubic_forces_at_classical_thermal_displacements_percent_of_harmonic": 14, "four_phonon_percent_of_heat_carrying_phonons_scattering": 10, "tunnelling_percent_of_conductivity": 20}, "ground_state": {"method": "r²SCAN", "program": "our DFT code", "energy_above_hull_meV_per_atom": 0, "magnetic_order_without_4f_moments": "none"}, "notes_on_the_results": {"notes": ["The isotopes' scattering is by Tamura's formula, with each atom's density of modes from our own sum over 11,904 wavevectors, in place of phono3py's widths.", "The four-phonon rates are our own sum of the golden rule. Beside the quartic constants, their amplitude has the cubic ones in second order, which cancel much of the quartic term where stiff bonds swing.", "Resonances, which the three-phonon rates already count, are subtracted from the four-phonon ones, and a rate that then falls below zero is set to zero.", "The conductivity would be 10% higher without four-phonon scattering, and unchanged in the relaxation-time approximation.", "Our own correction for the longest sound waves, which phono3py's mesh samples poorly, gives 13% of the conductivity.", "The grains' walls are taken to scatter every phonon. The conductivity in grains includes 0.29 W/(m K) of tunnelling, which was calculated again with the walls' scattering added to the modes' widths. The values by axis within one grain include tunnelling.", "Tunnelling isn't calculated again for the mean values without four-phonon scattering and with one isotope of each element, but is held at 0.29 W/(m K).", "By the fitted force constants, the lowest optical mode at Γ is 63 cm⁻¹, moving the atoms mostly along b, with 68% of its kinetic energy on O (44% on O2 and 20% on O5) and 13% on Ho; and the lowest mode of the waves that double the cell, at q = (1/2, 0, 0), is 38 cm⁻¹, moving the atoms mostly along b, with 49% of its kinetic energy on Ho, 26% on O (10% on O6), 13% on K and 12% on P. Under 40 cm⁻¹ the fit can be off by tens of cm⁻¹, and can hide a weak instability. A mode can be low because its atoms are heavy, so these shares needn't show which atom is held most loosely.", "A separate calculation of its harmonic spectrum, by frozen waves, found no imaginary mode at its own wavevectors."]}, "run_times": {"this_property": ["Drawing of randomly displaced supercells: 3 s on 4 vCPUs (AMD EPYC).", "Our DFT code, r²SCAN single point, 74 runs: from 10 s (84 atoms, 3 k-points) to 36 s (140 atoms, 6 k-points) on 16 vCPUs (AMD EPYC), summing to 22 min.", "Our DFT code, r²SCAN DFPT permittivity and Born charges with their ground state (28 atoms, 24 k-points): 2.6 min on 16 vCPUs (AMD EPYC).", "phono3py and our own script, phonon Boltzmann transport with three-phonon scattering and randomly sampled four-phonon processes, after a fit of force constants to given forces (28 atoms, 175 three-phonon q-points): 14 min on 16 vCPUs (Intel Xeon).", "Together these used 10 vCPU-hours."]}}